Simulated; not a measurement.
{"formula": "YPoBr", "space_group": "Pmmn", "property": "effective masses", "method": {"name": "r²SCAN+rVV10 without spin–orbit coupling or phonons, as the bare bands' conductivity masses, averaged over each edge's carriers at 300 K", "program": "The DFT code and BoltzTraP2 26.3.1", "known_error": "Without spin–orbit coupling, masses in compounds of Tl, Pb, Bi, Po or At can be far off, and in our tests on two lead chalcogenides were about four times the measured ones or more."}, "notes": ["The layers lie in the ab plane.", "A carrier's mass is the harmonic mean over directions.", "The distance to the next band is the least at one k-point, among the states within 0.1 eV of the edge.", "Spin–orbit coupling on its heavy atoms can change the masses markedly.", "Coordinates of k are in the reciprocal axes of the conventional cell.", "The remaining notes are on the crystal's structure and ground state.", "Nearly all the compounds of Po from which the hull is built are copies of like elements' compounds, so a missing competing phase is likelier than usual.", "Without spin–orbit coupling, the gap in r²SCAN+rVV10 of a compound of Pb, Bi or Po can be far wider than the real one, as it is in PbTe and Bi₂Te₃.", "With spin–orbit coupling a gap in r²SCAN+rVV10 is usually too narrow, so it needn't be nearer the real one than the gap without."], "values": {"electron_mass_mₑ": 0.79, "electron_masses_by_direction_mₑ": {"along b": 0.5, "along a": 0.84, "along c": 1.6}, "electron_mass_within_layers_mₑ": 0.63, "electron_density_of_states_mass_mₑ": 1.4, "effective_density_of_conduction_states_at_300_K_per_cm3": 4.3e+19, "conduction_bottom_at": "zone-boundary point k = (0.5, 0, 0)", "distance_to_the_next_conduction_band_eV": 0.0, "hole_mass_mₑ": 0.42, "hole_masses_by_direction_mₑ": {"along a": 0.2, "along b": 0.51, "along c": 8.2}, "hole_mass_within_layers_mₑ": 0.28, "hole_density_of_states_mass_mₑ": 0.8, "effective_density_of_valence_states_at_300_K_per_cm3": 1.8e+19, "valence_top_at": "zone-boundary point k = (0, 0, 0.5)", "distance_to_the_next_valence_band_eV": 0.73}, "structure": {"origin_choice": 2, "cell": {"a": 4.243, "b": 6.234, "c": 8.184}, "sites": [["Y", "2a", 0.25, 0.25, 0.1449], ["Po", "2b", 0.25, 0.75, 0.1416], ["Br", "2b", 0.25, 0.75, 0.6285]], "relaxed_in": "r²SCAN+rVV10", "starting_structure": "a guess, made by putting other elements into another crystal's structure, with its cell estimated from like compounds, by learned potentials and a fit to DFT's volumes"}, "ground_state": {"method": "r²SCAN+rVV10", "program": "dft", "energy_above_hull_meV_per_atom": 28, "magnetic_order": "none"}, "notes_on_the_results": {"notes": ["Two bands meet at the conduction bottom, to within 5 meV."]}, "run_times": {"this_property": ["r²SCAN+rVV10 single point with band energies, 2 runs (6 atoms, 54 k-points): 12 s (bands at 1 k-point) and 20 s (bands at 54 k-points) on 4 vCPUs (Intel Xeon).", "r²SCAN+rVV10 single point with band energies, 5 runs (6 atoms, 54 k-points): from 8 s (bands at 193 k-points) to 20 s (bands at 320 k-points) on 16 vCPUs, summing to 77 s.", "BoltzTraP2, band interpolation and Boltzmann transport (6 atoms, 3 bands, 717 irreducible k-points): 20 s on 4 vCPUs (Intel Xeon).", "Together these used 24 vCPU-minutes."]}}